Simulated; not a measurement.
{"material": "amorphous SiO₂/largely crystalline HfO₂ with an oxide layer of 75% Ge and 25% Pa", "family": "dipole layers between amorphous silica and largely crystalline hafnia", "design": {"dopant": "Pa", "codopant": "Ge", "share": 75}, "added_cations_1e14_per_cm2": {"Ge": 5.44, "Pa": 1.81}, "method": "Learned potentials made this structure. NEP89 quenched the two films, and PET-MAD relaxed them, and then, with every mass set to 25 u, melted the middle of the stack at 5000 K, held it at 3200 K for 4.5 ps, cooled it to 1400 K in 9 ps and then to 100 K, and relaxed it. r²SCAN at 500 eV (PAW, Γ point, dipole correction) then relaxed it for up to 12 steps, towards 0.12 eV/Å. Atoms tagged 0 stayed where the potentials put them, and those tagged 2 moved as one body. The undoped stacks' and crystalline oxides' values were calculated beforehand in the DFT code, with the same PAW files. A threshold shift is the vacuum step of a blank, which is the same stack with a layer of HfO₂, less this stack's.", "check_against_measurements": "This method missed its check: for six elements, differences between mean shifts were 0.32 V off, where 0.25 was allowed and predicting no change gives 0.44. That supports a large change's direction, and not its size. The other quantities are unchecked. No measured shift was compared for Ge. No measured shift was compared for Pa.", "limits": "There is no silicon channel, gate metal or fixed charge, and the layer was put at the interface by hand. The potentials have no explicit long-range electrostatics. PET-MAD's energies favour large dipoles more than r²SCAN's do, so it probably exaggerates differences between layers. The slab's free faces can set its gap. The melt's height is fixed by an assumed volume for each oxide, which the added thickness mostly repeats.", "note": "This is one small glass. Its step scatters from glass to glass by 0.6 to 1.2 V, depending on the layer, so only the mean of many is a prediction. A state's shares are as the DFT code divides it among the atoms, and another division would give other shares.", "zero_of_the_shifts": "The blank only adds HfO₂ to HfO₂, which should shift nothing, yet its vacuum step lies 0.26 ± 0.05 V from that of the stack with no layer, for an unknown cause. So the zero of these shifts is unsure by about that much, and those from the blank were mostly more negative than the measured ones. This layer's mean shift is negative from the blank and positive from the stack with no layer, so the calculation doesn't show which way it moves a threshold.", "threshold_shift_of_all_cells_V": {"mean": -0.126, "standard_error": 0.066, "cells": 125, "mean_from_the_stack_with_no_layer": 0.135}, "r2SCAN": {"vacuum_step_hafnia_less_silica_eV": -2.421, "slab_gap_eV": 3.033, "highest_filled_state_shares": {"O": 0.95, "Si": 0.02, "Hf": 0.01, "Ge": 0.01, "Pa": 0.0}, "lowest_empty_state_shares": {"O": 0.1, "Si": 0.0, "Hf": 0.0, "Ge": 0.0, "Pa": 0.89}, "threshold_shift_V": 0.777, "largest_force_left_eV_per_angstrom": 0.114, "dopants": {"Ge": {"effective_coordination_number": 3.96, "oxygen_bond_angstrom": 1.747, "share_of_its_oxygens_on_Si": 0.19, "share_of_its_oxygens_on_Hf": 0.57}, "Pa": {"effective_coordination_number": 5.06, "oxygen_bond_angstrom": 2.146, "share_of_its_oxygens_on_Si": 0.4, "share_of_its_oxygens_on_Hf": 0.4}}, "Si_O_Si_bridges": 43, "oxygens_on_one_Si": 10, "O_O_bonds": 0}, "structure_from_the_learned_potentials": {"cell_angstrom": [10.5, 10.5, 29.0], "elements": "O Si Si O O Si Si O O Si O O Si O O O O O Si O O O O O O O O O Si O O Si O O O Si Si O O O Si O O O Si O O Si O O Si Si Si O Si O O O O Si O O Si Si Si O Si Si O O O O O O Hf O Hf Hf O O O O Hf Hf O Hf O O O O O O Hf Hf O O Hf Hf O O Hf O O Hf Hf O O O O Hf Hf O O Hf O O Hf O O O O O Hf O O Hf O Hf O Hf O O O O Hf O O O Hf O O O O Hf O O O O Ge O Pa O Ge O O O Pa Ge Ge O O O O O Ge O Ge O O", "tags": "0111010000010110100011110101010100000000111101111010001110010101110110011122112221212211122212112211221222211112112111221212121112222212112211211111111111111111111111111", "positions_angstrom": [[0.079, 10.281, 7.558], [9.357, 4.3, 12.29], [6.79, 5.472, 10.698], [1.292, 3.509, 9.675], [1.404, 2.57, 7.354], [6.848, 3.05, 9.001], [5.028, 10.358, 6.922], [2.867, 2.865, 5.244], [10.083, 4.404, 7.578], [9.795, 4.608, 5.966], [2.537, 8.238, 8.326], [6.476, 4.566, 9.395], [1.362, 2.436, 5.733], [9.305, 7.727, 11.15], [6.759, 10.341, 14.243], [9.0, 10.304, 5.399], [7.099, 6.98, 10.153], [5.268, 10.115, 8.501], [1.043, 3.939, 8.154], [8.203, 4.44, 5.615], [8.568, 9.184, 9.156], [3.46, 1.939, 9.204], [10.446, 5.452, 12.136], [1.242, 9.466, 9.933], [4.459, 1.349, 6.619], [2.542, 9.432, 12.241], [0.972, 0.906, 5.342], [7.128, 9.28, 11.445], [0.024, 10.211, 5.92], [3.228, 6.187, 12.259], [4.045, 9.175, 6.389], [4.035, 2.018, 14.694], [6.815, 3.069, 7.398], [0.403, 8.743, 5.399], [2.076, 5.134, 7.759], [9.358, 0.05, 8.61], [3.682, 5.298, 7.981], [0.218, 3.483, 5.206], [10.279, 6.094, 5.516], [7.656, 1.917, 5.279], [3.893, 5.187, 11.202], [3.945, 10.385, 10.537], [7.991, 4.836, 11.597], [1.851, 1.313, 11.105], [0.621, 7.326, 6.139], [3.846, 5.509, 9.584], [7.565, 5.956, 17.866], [4.675, 0.848, 9.471], [7.989, 1.541, 11.985], [2.228, 7.192, 5.929], [2.348, 10.257, 10.894], [4.264, 2.882, 6.09], [7.805, 0.562, 6.144], [8.265, 0.832, 7.689], [9.009, 1.99, 10.789], [5.935, 1.862, 9.649], [8.309, 2.845, 9.622], [6.435, 10.212, 6.14], [4.238, 3.925, 7.347], [0.133, 6.969, 11.626], [4.31, 6.599, 7.228], [1.016, 6.934, 10.24], [3.308, 7.849, 6.938], [2.484, 2.615, 10.347], [1.132, 8.03, 9.045], [9.764, 0.832, 9.954], [7.058, 3.302, 5.827], [8.002, 8.321, 10.444], [0.589, 7.686, 12.979], [5.545, 3.432, 5.21], [0.199, 7.421, 7.724], [3.629, 2.887, 16.078], [7.041, 0.851, 19.73], [2.819, 9.592, 18.097], [4.122, 3.77, 22.268], [0.24, 3.773, 23.743], [6.037, 9.594, 19.761], [3.134, 0.835, 17.244], [5.538, 5.525, 21.786], [3.008, 5.52, 21.98], [2.682, 0.268, 23.791], [2.525, 8.383, 14.738], [6.786, 2.019, 23.369], [3.356, 5.614, 19.445], [8.259, 5.52, 21.981], [6.787, 9.018, 23.369], [2.558, 2.149, 18.63], [5.229, 5.805, 18.773], [4.316, 0.576, 15.487], [7.931, 7.268, 23.793], [5.491, 3.773, 23.741], [5.535, 2.023, 21.783], [0.973, 1.95, 19.783], [1.537, 9.017, 23.37], [1.535, 0.211, 20.36], [10.096, 1.136, 18.657], [1.537, 5.519, 23.371], [4.124, 7.27, 22.27], [9.101, 6.804, 20.079], [6.757, 1.953, 15.872], [1.537, 2.019, 23.369], [0.241, 0.272, 23.742], [9.619, 3.309, 20.003], [9.374, 3.77, 22.269], [9.373, 7.271, 22.269], [0.24, 7.274, 23.745], [0.286, 2.023, 21.785], [2.821, 5.304, 14.808], [4.422, 0.249, 20.211], [7.064, 5.755, 19.848], [5.901, 7.237, 17.358], [3.009, 9.019, 21.981], [6.83, 3.561, 19.504], [10.038, 10.205, 17.064], [7.932, 0.268, 23.791], [4.048, 3.803, 20.184], [6.338, 0.017, 16.381], [0.129, 8.81, 18.576], [2.682, 7.266, 23.793], [3.008, 2.021, 21.98], [3.801, 7.532, 20.17], [8.258, 9.02, 21.981], [3.747, 6.951, 14.114], [2.683, 3.769, 23.794], [6.686, 7.692, 19.702], [9.372, 0.27, 22.268], [2.661, 5.026, 17.738], [5.245, 2.173, 19.614], [5.148, 1.273, 17.852], [4.122, 0.27, 22.268], [5.49, 0.274, 23.742], [0.288, 5.524, 21.786], [8.259, 2.021, 21.979], [5.49, 7.273, 23.744], [2.156, 8.92, 19.771], [0.287, 9.023, 21.785], [8.732, 3.523, 17.179], [5.502, 9.189, 17.851], [6.787, 5.519, 23.37], [5.537, 9.023, 21.786], [10.341, 5.938, 17.612], [8.664, 5.989, 15.39], [7.933, 3.769, 23.793], [8.386, 2.333, 18.751], [9.048, 3.656, 13.754], [7.182, 8.38, 16.192], [9.232, 1.261, 15.126], [3.311, 3.64, 11.296], [2.508, 4.316, 16.145], [1.511, 6.893, 19.605], [0.559, 1.948, 14.471], [0.507, 10.484, 13.7], [8.898, 5.215, 16.931], [5.231, 2.511, 13.747], [8.124, 7.96, 13.572], [5.481, 5.293, 11.62], [7.389, 2.057, 13.982], [6.709, 8.917, 13.122], [10.389, 7.067, 18.932], [0.947, 3.548, 15.837], [1.205, 0.697, 16.376], [2.61, 1.949, 13.918], [8.101, 0.248, 17.362], [10.036, 2.982, 11.564], [1.474, 9.06, 13.55], [9.872, 8.672, 15.818], [8.537, 7.745, 15.226], [5.264, 8.057, 13.369], [4.82, 6.782, 15.893]]}, "structure_after_r2SCAN": {"cell_angstrom": [10.5, 10.5, 29.0], "elements": "O Si Si O O Si Si O O Si O O Si O O O O O Si O O O O O O O O O Si O O Si O O O Si Si O O O Si O O O Si O O Si O O Si Si Si O Si O O O O Si O O Si Si Si O Si Si O O O O O O Hf O Hf Hf O O O O Hf Hf O Hf O O O O O O Hf Hf O O Hf Hf O O Hf O O Hf Hf O O O O Hf Hf O O Hf O O Hf O O O O O Hf O O Hf O Hf O Hf O O O O Hf O O O Hf O O O O Hf O O O O Ge O Pa O Ge O O O Pa Ge Ge O O O O O Ge O Ge O O", "tags": "0111010000010110100011110101010100000000111101111010001110010101110110011122112221212211122212112211221222211112112111221212121112222212112211211111111111111111111111111", "positions_angstrom": [[0.079, 10.281, 7.558], [9.281, 4.312, 12.265], [6.726, 5.488, 10.671], [1.274, 3.505, 9.678], [1.404, 2.57, 7.354], [6.818, 3.042, 8.997], [5.028, 10.358, 6.922], [2.867, 2.865, 5.244], [10.083, 4.404, 7.578], [9.795, 4.608, 5.966], [2.537, 8.238, 8.326], [6.426, 4.55, 9.393], [1.362, 2.436, 5.733], [9.223, 7.667, 11.1], [6.632, 10.372, 14.134], [9.0, 10.304, 5.399], [7.019, 6.986, 10.104], [5.268, 10.115, 8.501], [1.043, 3.939, 8.154], [8.203, 4.44, 5.615], [8.567, 9.176, 9.126], [3.454, 1.93, 9.197], [10.39, 5.442, 12.14], [1.211, 9.45, 9.918], [4.459, 1.349, 6.619], [2.466, 9.456, 12.248], [0.972, 0.906, 5.342], [7.067, 9.304, 11.346], [0.024, 10.211, 5.92], [3.137, 6.218, 12.16], [4.045, 9.175, 6.389], [3.886, 2.049, 14.579], [6.815, 3.069, 7.398], [0.403, 8.743, 5.399], [2.076, 5.134, 7.759], [9.358, 0.05, 8.61], [3.682, 5.298, 7.981], [0.218, 3.483, 5.206], [10.279, 6.094, 5.516], [7.656, 1.917, 5.279], [3.85, 5.186, 11.174], [3.917, 10.373, 10.538], [7.936, 4.854, 11.564], [1.819, 1.308, 11.072], [0.621, 7.326, 6.139], [3.837, 5.511, 9.574], [7.303, 5.991, 17.753], [4.66, 0.833, 9.472], [7.952, 1.523, 11.978], [2.228, 7.192, 5.929], [2.311, 10.251, 10.873], [4.264, 2.882, 6.09], [7.805, 0.562, 6.144], [8.265, 0.832, 7.689], [8.972, 1.98, 10.781], [5.922, 1.849, 9.662], [8.283, 2.844, 9.623], [6.435, 10.212, 6.14], [4.238, 3.925, 7.347], [0.067, 6.952, 11.585], [4.31, 6.599, 7.228], [0.976, 6.918, 10.224], [3.308, 7.849, 6.938], [2.473, 2.607, 10.331], [1.126, 8.014, 9.031], [9.743, 0.825, 9.97], [7.058, 3.302, 5.827], [7.952, 8.31, 10.381], [0.492, 7.698, 12.933], [5.545, 3.432, 5.21], [0.199, 7.421, 7.724], [3.506, 2.952, 15.946], [6.726, 0.847, 19.641], [2.55, 9.637, 17.957], [3.758, 3.846, 22.111], [-0.123, 3.849, 23.586], [5.674, 9.633, 19.603], [2.897, 0.849, 17.097], [5.174, 5.601, 21.628], [2.644, 5.596, 21.823], [2.318, 0.345, 23.634], [2.375, 8.425, 14.717], [6.422, 2.095, 23.212], [3.065, 5.707, 19.279], [7.896, 5.596, 21.824], [6.423, 9.095, 23.212], [2.384, 2.143, 18.543], [4.937, 5.875, 18.626], [4.13, 0.595, 15.363], [7.568, 7.345, 23.635], [5.127, 3.849, 23.584], [5.171, 2.099, 21.626], [0.705, 2.029, 19.638], [1.173, 9.094, 23.213], [1.201, 0.295, 20.226], [9.858, 1.278, 18.448], [1.173, 5.595, 23.214], [3.76, 7.346, 22.113], [8.802, 6.895, 19.936], [6.568, 1.946, 15.757], [1.173, 2.095, 23.212], [-0.123, 0.349, 23.585], [9.243, 3.37, 19.879], [9.01, 3.846, 22.112], [9.009, 7.348, 22.112], [-0.124, 7.351, 23.588], [-0.078, 2.1, 21.628], [2.652, 5.352, 14.654], [4.061, 0.297, 20.066], [6.751, 5.814, 19.719], [5.668, 7.249, 17.198], [2.645, 9.095, 21.824], [6.463, 3.579, 19.344], [9.754, 10.367, 16.844], [7.568, 0.345, 23.634], [3.68, 3.893, 20.038], [6.106, 0.006, 16.256], [-0.145, 8.909, 18.44], [2.318, 7.343, 23.636], [2.644, 2.098, 21.822], [3.503, 7.636, 20.014], [7.895, 9.097, 21.824], [3.584, 7.013, 13.992], [2.319, 3.845, 23.637], [6.373, 7.739, 19.612], [9.009, 0.347, 22.11], [2.417, 5.071, 17.576], [4.853, 2.229, 19.453], [4.919, 1.265, 17.728], [3.758, 0.347, 22.111], [5.126, 0.35, 23.584], [-0.076, 5.601, 21.629], [7.895, 2.097, 21.822], [5.126, 7.349, 23.587], [1.831, 9.002, 19.615], [-0.077, 9.099, 21.628], [8.434, 3.558, 17.068], [5.221, 9.187, 17.674], [6.424, 5.595, 23.213], [5.174, 9.099, 21.629], [10.071, 5.978, 17.515], [8.438, 6.011, 15.284], [7.569, 3.845, 23.636], [8.041, 2.355, 18.633], [8.931, 3.634, 13.713], [6.982, 8.401, 16.078], [9.115, 1.252, 15.134], [3.296, 3.632, 11.288], [2.348, 4.354, 15.985], [1.216, 6.962, 19.456], [0.407, 1.981, 14.326], [0.35, 10.508, 13.594], [8.644, 5.241, 16.833], [5.103, 2.492, 13.633], [7.958, 7.966, 13.473], [5.431, 5.31, 11.618], [7.242, 2.065, 13.916], [6.576, 8.947, 13.002], [10.093, 7.169, 18.788], [0.805, 3.546, 15.696], [1.027, 0.777, 16.2], [2.449, 1.985, 13.826], [7.821, 0.283, 17.289], [9.985, 2.983, 11.57], [1.337, 9.091, 13.508], [9.664, 8.732, 15.712], [8.355, 7.771, 15.132], [5.1, 8.15, 13.252], [4.697, 6.738, 15.692]]}, "run_times": ["melt and quench of 2 cells with the learned potential PET-MAD, 64 runs (169 atoms): 3,075 to 6,263 s each on 4 vCPUs (AMD EPYC, Intel Xeon).", "r²SCAN relaxation, 128 runs (169 atoms): 196 to 2,552 s each on 16 vCPUs (AMD EPYC, Intel Xeon).", "HSE06 single point, 4 runs (169 atoms): 433 to 587 s each on 16 vCPUs (AMD EPYC)."]}